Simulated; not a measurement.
{"formula": "LiCa2InGe2", "space_group": "Pnma", "property": "orbital make-up of the electronic states", "method": {"name": "r²SCAN, with Löwdin's projections of the states", "program": "our DFT code", "known_error": "In our tests on 61 crystals, our DFT code and VASP agreed within 0.05 eV on a centre and 1 point on a share nine times in ten, but another choice of orbitals often changes a share by 10 to 60% of itself, and typically moves a centre by 0.1 eV, or by 0.3 for an early metal's d and 0.7 for a metal's p."}, "notes": ["Our DFT code projects the states on free atoms' orbitals, made orthogonal by Löwdin's method, and our own script averages over energy, so counts and shares are approximate.", "A shell's centre is the mean energy of the middle 80% of its filled states, over all its element's atoms, and its marks are the means around their 10% and 90% points. Its count includes its share of the bonds, so a formally empty shell has one too.", "Energies are from the valence-band top, and states are counted down to −17 eV. A shell may have gaps between its marks, so its centre is a mean and needn't be a level. Weight in a distant band can pull a mark far out, and the centre too.", "The shares of the highest filled and the lowest empty state are means over any states that are degenerate with them. Those within 0.3 eV can differ, since a flatter band nearby can outweigh that state.", "The rest of the states lies in shells that aren't named, such as most elements' outer s, or in no orbital, as between the atoms. Most metals' empty p shells aren't projected on, so their neighbours' counts and shares take in part of that weight.", "The empty d shell of Ca is projected on for the shares, and not for the counts.", "The d shell of Ca is wide enough to take in part of the neighbours' states, so its weight in the filled states can be too high.", "These states are calculated without spin–orbit coupling, which would split In 5p."], "caution": "The crystal's structure or ground state is in some doubt; see the notes after the results.", "structure": {"cell": {"a": 7.234, "b": 4.423, "c": 16.834}, "sites": [["Li", "4c", 0.0132, 0.25, 0.0671], ["Ca", "4c", 0.0094, 0.25, 0.7797], ["Ca", "4c", 0.1571, 0.25, 0.5625], ["In", "4c", 0.1587, 0.25, 0.3464], ["Ge", "4c", 0.2289, 0.25, 0.9363], ["Ge", "4c", 0.2765, 0.25, 0.1861]], "relaxed_in": "r²SCAN", "starting_structure": "a measured one from the Crystallography Open Database"}, "values": {"filled_shells": {"In 5s": {"electrons_per_atom": 1.1, "centre_eV": -6.61, "lower_mark_eV": -9.7, "upper_mark_eV": -4.0}, "In 5p": {"electrons_per_atom": 2.3, "centre_eV": -3.87, "lower_mark_eV": -8.8, "upper_mark_eV": -1.6}, "Ge 4s": {"electrons_per_atom": 1.5, "centre_eV": -8.47, "lower_mark_eV": -9.7, "upper_mark_eV": -4.4}, "Ge 4p": {"electrons_per_atom": 3.8, "centre_eV": -2.23, "lower_mark_eV": -4.7, "upper_mark_eV": -1.0}}, "shares_within_0.3_eV_of_the_valence_band_top_percent": {"Ge 4p": 78, "Ca 3d": 18, "In 5p": 2, "the rest": 3}, "shares_within_0.3_eV_of_the_conduction_band_bottom_percent": {"Ca 3d": 42, "Ge 4p": 16, "In 5p": 13, "In 5s": 9, "Ge 4s": 6, "the rest": 13}, "shares_of_the_highest_filled_state_percent": {"Ge 4p": 86, "Ca 3d": 12, "the rest": 2}, "shares_of_the_lowest_empty_state_percent": {"Ca 3d": 49, "Ge 4p": 12, "In 5p": 10, "In 5s": 8, "Ge 4s": 4, "the rest": 17}}, "ground_state": {"method": "r²SCAN", "program": "our DFT code", "energy_above_hull_meV_per_atom": 0, "magnetic_order": "none"}, "notes_on_the_results": {"notes": ["The remaining notes are on the crystal's structure and ground state.", "In r²SCAN, a gap as narrow as this crystal's is often half the real one, or less."]}, "run_times": {"this_property": ["Our DFT code, r²SCAN single point with density of states, 2 runs (24 atoms, 84 k-points, 416-point k-mesh for the density of states): 76 to 78 s each on 16 vCPUs (AMD EPYC).", "Of these, the runs added for the analysis of the shells (methods run: r²SCAN) used 21 vCPU-minutes.", "Of these, the runs added for the analysis of the band edges (methods run: r²SCAN) used 20 vCPU-minutes.", "A calculation may also rest on runs that weren't added for it."]}}